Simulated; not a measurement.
{"formula": "LaPd9Bi2", "space_group": "P4/mmm", "property": "optical response and colour of a metal", "method": {"name": "r²SCAN", "program": "dft", "known_error": "In our tests on 21 metals, its reflectance near 633 nm missed the measured one by 4 percentage points in the median, but by 19 to 28 in copper, TiN and AuAl₂, and in an earlier test by 38 in VN."}, "notes": ["The spectrum is that of independent particles, without local fields or spin–orbit coupling. The free electrons' damping isn't calculated, but taken as 0.1 eV. The transitions between bands are smeared by 0.1 eV, and their lifetimes, which would smooth peaks and dips, are left out.", "A reflectance is a flat surface's at normal incidence, and the colour is that of its mirror reflection in daylight. They and ε are means over polarisations. The film is free-standing and has that mean ε, and the sunlight is AM1.5G. The sphere is far smaller than the wavelength, and a value for a range is a mean over photon energy.", "r²SCAN misplaces the f levels of La, so the transitions from or to them are unreliable.", "The lowest plasmon is taken as the first energy at which ε₁ rises through zero with an ε₂ under 2, or under 5 if that zero is sharp. The strongest peak of energy loss can lie far higher. Over 8 eV ε₁ often grazes zero, so the plasmon can be many eV wide, and another zero could have counted. Its energy hasn't been tested against measurement."], "values": {"unscreened_plasma_energy_of_free_electrons_eV": 3.04, "least_unscreened_plasma_energy_over_polarisations_eV": 2.39, "polarisation_of_plasmon_and_onset": "across c", "lowest_plasmon_eV": 19.83, "interband_onset_eV": null, "reflectance_percent": {"450 nm": 55, "550 nm": 58, "633 nm": 60, "650 nm": 60}, "permittivity_at_633_nm": {"ε1": -0.92, "ε2": 29}, "interband_ε2": {"0.5 eV": 49, "0.75 eV": 55, "1 eV": 36, "1.25 eV": 31, "1.5 eV": 27, "2 eV": 27, "3 eV": 14, "5 eV": 8.1}, "plasmonic_quality_−ε1/ε2_at_633_nm": 0.03, "colour_CIELAB": {"L*": 81, "a*": 0, "b*": 3, "C*": 3}, "sunlight_absorbed_by_an_opaque_piece_percent": 42, "daylight_through_a_10_nm_film_percent": 19, "width_of_hyperbolic_range_eV": 0.0, "absorption_of_a_small_sphere_in_water_um2_per_um3": {"400 to 700 nm": 14, "700 to 1350 nm": 4.4}, "mean_interband_ε2_from_800_to_2500_nm": 39}, "structure": {"cell": {"a": 4.155, "c": 12.28}, "sites": [["La", "1a", 0, 0, 0], ["Pd", "1c", 0.5, 0.5, 0], ["Pd", "2e", 0, 0.5, 0.5], ["Pd", "2h", 0.5, 0.5, 0.34], ["Pd", "4i", 0, 0.5, 0.1732], ["Bi", "2g", 0, 0, 0.3352]], "relaxed_in": "r²SCAN", "starting_structure": "a calculated one from the Alexandria database"}, "ground_state": {"method": "r²SCAN", "program": "dft", "energy_above_hull_meV_per_atom": 34, "magnetic_order": "none"}, "notes_on_the_results": {"notes": ["The free electrons' plasma energy is 3.04 eV (3.3 across c and 2.4 along c). The plasmon is given for light polarised across c, where the crystal conducts best. That polarisation's ε₁ first rises through zero at 0.54 eV, but with an ε₂ of 49 that is too damped to count as a plasmon. The lowest zero that is sharp, or has little loss, is the plasmon at 19.83 eV.", "For light polarised across c, the ε₂ of the transitions between bands is already over 1 at 0.3 eV, the lowest energy that is looked at, so no onset is given. A clear window, in which it stays under 1 just above the plasmon, is looked for only where the plasmon lies under 5 eV.", "At 633 nm, by axis, ε is −2.0 + 29i across c and 1.2 + 28i along c. Depending on the polarisation, it reflects 61% across c and 58% along c, a contrast of 3 points.", "The absorption of a small sphere of it in water has no strong, clear peak between 0.5 and 5 eV, but rises to 61 μm² per μm³ by 5 eV. The sphere's plasmon needs ε₁ near −3.5 and a small ε₂.", "From 0.76 eV to 1.01 eV, ε₁ is negative for one polarisation and positive for another, and that is the widest of several such stretches. But to count as hyperbolic it has to be larger in size than ε₂ in both, and no such range is 0.05 eV wide. Within that stretch it comes nearest at 0.84 eV, where ε is −3.5 + 44i across c and 6.7 + 53i along c."]}, "run_times": {"this_property": ["r²SCAN single point with independent-particle optics (12 atoms, 288 k-points, 225 bands, k·p interpolation between the k-points): 3.1 min on 4 vCPUs (AMD EPYC)."]}}